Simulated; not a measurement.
{"formula": "BaAu5Sn2", "space_group": "Immm", "property": "Mössbauer parameters", "of": {"nucleus": "197Au"}, "method": {"name": "r²SCAN", "program": "dft", "known_error": "Those of linear gold(I) were 11 to 38% too small, and those of square-planar gold(III) up to 1.9 mm/s off, most of all where the measured one is near zero."}, "notes": ["Spin–orbit coupling is left out, which can move the gradients at and beside Au and Sn. In our tests it moved some heavy elements' by next to nothing, and Bi's in Bi₂Se₃ by over half.", "The line was fitted to shifts from −1.47 to +2.45 mm/s, so one outside that range may be further off."], "caution": "The crystal's structure or ground state is in some doubt; see the notes after the results.", "structure": {"cell": {"a": 4.589, "b": 7.356, "c": 11.157}, "sites": [["Ba", "2a", 0, 0, 0], ["Au", "2d", 0.5, 0, 0.5], ["Au", "8l", 0, 0.1887, 0.3712], ["Sn", "4j", 0.5, 0, 0.2555]], "relaxed_in": "r²SCAN", "starting_structure": "a calculated one from the Alexandria database"}, "values": {"sites": {"Au1": {"isomer_shift_mm_per_s": null, "quadrupole_splitting_mm_per_s": 2.47, "Vzz_1e21_V_per_m2": 22.8, "asymmetry": 0.34, "Vzz_axis": "along b"}, "Au2": {"isomer_shift_mm_per_s": null, "quadrupole_splitting_mm_per_s": -1.59, "Vzz_1e21_V_per_m2": -14.7, "asymmetry": 0.32, "Vzz_axis": "towards a neighbouring Au"}}}, "ground_state": {"method": "r²SCAN", "program": "dft", "energy_above_hull_meV_per_atom": 25, "magnetic_order": "none"}, "notes_on_the_results": {"notes": ["The parameters are for atoms at rest. Velocities are for the γ ray of 77.3 keV. The splitting has the sign of eQVzz, for the ground level's tabulated quadrupole moment Q of +547 mb (Stone, IAEA, INDC(NDS)-0833, 2021). A site's number counts its element's sites in the structure's order.", "At Au1 the isomer shift comes out as +1.28 mm/s.", "At Au2 the isomer shift comes out as +2.68 mm/s.", "By Löwdin's projections in the DFT code, Au1's d orbitals hold 9.72 electrons, and dxy + dx²−y² − (dxz + dyz)/2 − dz² is −0.06, with z along the axis of Vzz; Au2's d orbitals hold 9.70 electrons, and dxy + dx²−y² − (dxz + dyz)/2 − dz² is +0.04, with z along the axis of Vzz. These counts move charge from anions to cations, so they compare only between sites with like neighbours, and to about 0.03 electron. A positive imbalance makes Vzz more positive, but uneven p orbitals, which aren't counted, often outweigh it.", "The isomer shift is against a source in Pt, from the density at the nucleus by a straight line that is fitted to the measured shifts of 12 sites. It misses those by nearly a fifth of their range, so the shift isn't given as a value.", "The remaining notes are on the crystal's structure and ground state.", "The crystal lies 25 meV per atom above another structure of this formula, one built by analogy with a form of BaAu₅Ge₂, in space group Pnma."]}, "run_times": {"this_property": ["r²SCAN single point with electric field gradients (8 atoms, 2,160 k-points): 3.0 min on 4 vCPUs (Intel Xeon).", "r²SCAN single point with electric field gradients on a coarser k-mesh as a check (8 atoms, 1,080 k-points): 91 s on 4 vCPUs (Intel Xeon).", "r²SCAN single point (8 atoms, 540 k-points): 45 s on 4 vCPUs (AMD EPYC).", "Together these used 21 vCPU-minutes."]}}